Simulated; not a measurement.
{"formula": "Sr3Zn7Al2", "space_group": "R-3m", "property": "relaxed structure and formation energy", "method": {"name": "r²SCAN", "program": "dft", "known_error": "On alloys and other crystals with few anions or none in our tests, it missed measured formation enthalpies by 0.05 eV per atom and volumes by 1.5% on average. Its competing phases and elements may have used any of our builds. Put on one zero, their energies agreed within 0.13 meV per atom in nine of ten, but about one magnetic run in fifty ended in another state."}, "notes": ["A learned potential took the relaxation's first steps, and DFT finished it. No distortion of lower symmetry was looked for, except any that an order of spins or orbitals brings, so the crystal may be unstable against one.", "The hull is built from a list of measured and predicted phases of these elements, in the same method. Most of those were relaxed by a learned potential and then loosely by DFT, which in a few left the potential's cell as it was.", "The states at the Fermi level are averaged over about 0.1 eV.", "A label such as Sr1 counts that element's sites, in the structure's order.", "The formation energy is relative to fcc Sr (ferromagnetic in r²SCAN, unlike the real metal; the moments lower that metal by about 8 meV per Sr atom), hcp Zn and fcc Al.", "Our list of phases has no other structure of this formula, so none was compared."], "values": {"formation_energy_eV_per_atom": -0.199, "energy_above_hull_meV_per_atom": 83, "cohesive_energy_eV_per_atom": 2.11, "band_gap_eV": 0.0, "states_at_fermi_level_per_eV_per_atom": 0.39, "unenhanced_sommerfeld_coefficient_mJ_per_K2_per_mol_of_atoms": 0.92, "density_g_per_cm3": 5.23, "volume_Å3_per_atom": 20.51, "magnetic_order": "none", "dimensions_of_bonding": 3, "is_polar": false, "nearest_neighbours_Å": {"Zn–Al": 2.66, "Zn–Zn": 2.81, "Sr–Al": 3.29, "Sr–Zn": 3.29}, "neighbours": {"Sr1": "6 Al at 3.29 Å, 12 Zn at 3.55 Å and 2 Sr at 3.77 Å", "Sr2": "12 Zn (6 at 3.29, 3 at 3.32 and 3 at 3.34 Å) and 4 Sr (3 at 3.51 and 1 at 3.77 Å)", "Zn1": "6 Zn at 2.81 Å and 6 Sr at 3.34 Å [icosahedron]", "Zn2": "2 Al at 2.66 and 2.69 Å, 5 Zn (1 at 2.81, 2 at 2.84 and 2 at 2.86 Å) and 5 Sr (2 at 3.29, 1 at 3.32 and 2 at 3.55 Å) [icosahedron]", "Al": "6 Zn (3 at 2.66 and 3 at 2.69 Å), 3 Sr at 3.29 Å and 3 Al at 3.29 Å"}, "lowest_mixture_of_other_formulas": [{"formula": "SrZn2", "space_group": "Imma", "share_of_atoms": 0.417, "formation_energy_eV_per_atom": -0.246, "structure_is_from": "the Materials Project"}, {"formula": "SrZn2Al2", "space_group": "I4/mmm", "share_of_atoms": 0.417, "formation_energy_eV_per_atom": -0.329, "structure_is_by_analogy": true}, {"formula": "SrZn5", "space_group": "Pnma", "share_of_atoms": 0.167, "formation_energy_eV_per_atom": -0.26, "structure_is_from": "the Materials Project"}], "energy_above_that_mixture_meV_per_atom": 83}, "structure": {"cell": {"a": 5.694, "c": 26.295}, "sites": [["Sr", "3a", 0, 0, 0], ["Sr", "6c", 0, 0, 0.1433], ["Zn", "3b", 0, 0, 0.5], ["Zn", "18h", 0.166, 0.834, 0.253], ["Al", "6c", 0, 0, 0.3341]], "relaxed_in": "r²SCAN", "before_relaxation": {"source": "a calculated one from the Alexandria database", "space_group": "R-3m", "cell": {"a": 5.763, "c": 26.594}, "sites": [["Sr", "3a", 0, 0, 0], ["Sr", "6c", 0, 0, 0.1424], ["Zn", "3b", 0, 0, 0.5], ["Zn", "18h", 0.1653, 0.8347, 0.253], ["Al", "6c", 0, 0, 0.3343]]}}, "notes_on_the_results": {"notes": ["No lower state came from starting with parallel spins."]}, "run_times": {"relaxation_and_ground_state": ["The learned potential PET-MAD, first guess at the structure, which DFT may not use (12 atoms): 11 s on 4 vCPUs (AMD EPYC).", "r²SCAN single point, 5 runs (12 atoms): from 9 s (196 k-points, light settings) to 23 s (196 k-points, spin-polarised, light settings) on 4 vCPUs (AMD EPYC), summing to 89 s.", "r²SCAN relaxation, 2 runs (12 atoms, 4 steps): 9 s (196 k-points) and 11 s (392 k-points) on 16 vCPUs (AMD EPYC).", "r²SCAN single point with band energies (12 atoms, 196 k-points, bands at 98 k-points): 11 s on 16 vCPUs (AMD EPYC).", "Together these used 15 vCPU-minutes."]}}